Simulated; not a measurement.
{"formula": "CaIrO4", "space_group": "P2_1", "property": "surface energy and work function", "of": {"face": "(0 0 1)", "termination": "Ca, with 2 O at 0.72 Å beneath it as cut"}, "method": {"name": "r²SCAN on a slab", "program": "dft", "known_error": "In our r²SCAN tests on four faces of Fe and Ni, work functions were 0.25 to 1.0 eV too low, and Fe's mean surface energy matched measurement; other magnets' are untested."}, "notes": ["The slab was started in the crystal's magnetic order, and no other was tried at the face.", "The surface stress is rough: in our test on one face of a metal, it went from 0.8 to 1.9 N/m with the mesh and the thickness.", "The moments are sizes, for each element's outermost atoms, however deep those lie. Each is within a sphere whose radius is about 0.4 of its atom's shortest bond, so a change in that bond at the face changes the value by that alone.", "The cut breaks 15.3 Ca–O (2.25 to 2.32 Å) bonds per nm², for the two new faces together.", "The slab is bare and stoichiometric. A learned potential (PET-OMat) chose its cut and starting positions, from which r²SCAN relaxed it. A reconstruction may have been missed, and no other thickness was tried.", "The values leave out spin–orbit coupling.", "The remaining notes are on the crystal's structure and ground state.", "Without a U, r²SCAN can turn an insulating oxide or halide with moments into a metal.", "The magnetic orders were compared without spin–orbit coupling, which is strong on Ir, and can change which is lowest.", "r²SCAN can give a metal moments that are too large, or that the real one lacks, and can choose the wrong order."], "caution": "The crystal's structure or ground state is in some doubt; see the notes after the results.", "values": {"surface_energy_J_per_m2": 1.08, "work_function_eV": 3.18, "tensile_surface_stress_averaged_over_directions_N_per_m": -0.4, "outer_atoms_move_out_from_slab_middle_A": {"Ca": -0.32}, "moment_within_spheres_of_topmost_atoms_μB": {"O": 0.41, "Ir": 0.78}, "their_moment_within_spheres_in_the_crystal_μB": {"O": 0.36, "Ir": 0.82}}, "structure": {"cell": {"a": 5.324, "b": 4.898, "c": 5.753, "beta": 101.96}, "sites": [["Ca", "2a", 0.2466, 0, 0.0677], ["Ir", "2a", 0.2475, 0.5602, 0.5005], ["O", "2a", 0.0219, 0.87, 0.382], ["O", "2a", 0.1437, 0.4235, 0.191], ["O", "2a", 0.3536, 0.7079, 0.8014], ["O", "2a", 0.4805, 0.2564, 0.616]], "relaxed_in": "r²SCAN", "starting_structure": "a calculated one from the Alexandria database", "slab": {"atoms": 48, "thickness_A": 11.3, "surface_cell": {"a": 4.9, "b": 10.65, "gamma": 90.0}}}, "ground_state": {"method": "r²SCAN", "program": "dft", "energy_above_hull_meV_per_atom": 55, "magnetic_order": "antiferromagnetic"}, "notes_on_the_results": {"notes": ["The remaining notes are on the crystal's structure and ground state.", "The crystal's relaxation began in space group P2_1/c with 12 atoms in the primitive cell, and didn't keep that symmetry.", "The pattern of the opposed spins is in doubt, since the order that was lowest in rougher runs seems to lack a change of structure by which the ground state gained.", "Spin–orbit coupling takes the ground state's density of states at the Fermi level from 0.14 to 0.09 per eV per atom."]}, "run_times": {"this_property": ["The learned potential PET-OMat, first guess at the structure, which DFT may not use (24 atoms): 15 s on 4 vCPUs (AMD EPYC).", "The learned potential PET-OMat, screening and relaxations of candidate slabs, 4 runs: from 2.5 min (at most 96 atoms, 1 face) to 8.8 min (at most 96 atoms, 10 faces) on 16 vCPUs (AMD EPYC), summing to 24 min.", "r²SCAN relaxation in a fixed cell, 4 runs (spin-polarised, cell with vacuum): from 2.8 min (48 atoms, 32 k-points, 5 steps) to 22 min (72 atoms, 32 k-points, 16 steps) on 16 vCPUs (AMD EPYC), summing to 47 min.", "r²SCAN single point, 7 runs (spin-polarised): from 3.1 min (24 atoms, 780 k-points) to 11 min (96 atoms, 40 k-points, cell with vacuum) on 16 vCPUs (AMD EPYC), summing to 44 min.", "r²SCAN single point with band energies (72 atoms, 60 k-points, bands at 22 k-points, spin-polarised, cell with vacuum): 7.7 min on 16 vCPUs (AMD EPYC).", "Together these used 32 vCPU-hours.", "These runs were for 4 cuts of its faces together."]}}